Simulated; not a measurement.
{"formula": "CsRbTiTe3", "space_group": "C2/m", "property": "relaxed structure and formation energy", "method": {"name": "r²SCAN+rVV10", "program": "dft"}, "notes": ["A learned potential took the relaxation's first steps, and DFT finished it. No distortion of lower symmetry was looked for, except any that an order of spins or orbitals brings, so the crystal may be unstable against one.", "The values with spin–orbit coupling rest on a further run, with no atom moved. All the others leave it out.", "The hull is built from a list of measured and predicted phases of these elements, in the same method. Most of those were relaxed by a learned potential and then loosely by DFT, which in a few left the potential's cell as it was.", "In our tests the cohesive energies of 22 transition metals missed by 0.4 eV per atom on average, and a compound carries its elements' errors in proportion.", "A label such as Te1 counts that element's sites, in the structure's order.", "The formation energy is relative to bcc Cs, bcc Rb, ω-Ti (lower in r²SCAN+rVV10 than its usual form) and trigonal Te.", "Our list of phases has no other structure of this formula, so none was compared.", "Without spin–orbit coupling, a narrow gap in r²SCAN+rVV10 of a compound of Sb, Te, Hg or Tl can be too wide as well as too narrow."], "structure": {"cell": {"a": 14.81, "b": 7.736, "c": 10.811, "beta": 123.57}, "sites": [["Cs", "4i", 0.1954, 0, 0.8273], ["Rb", "4i", 0.41, 0, 0.6358], ["Ti", "4i", 0.1177, 0, 0.1833], ["Te", "4g", 0, 0.2579, 0], ["Te", "4i", 0.1145, 0, 0.4161], ["Te", "4i", 0.3105, 0, 0.2439]], "relaxed_in": "r²SCAN+rVV10", "before_relaxation": {"source": "a guess, made by putting other elements into another crystal's structure, and relaxing or resizing it with learned potentials", "space_group": "C2/m", "cell": {"a": 15.38, "b": 7.891, "c": 11.101, "beta": 125.43}, "sites": [["Cs", "4i", 0.1986, 0, 0.8206], ["Rb", "4i", 0.4143, 0, 0.6345], ["Ti", "4i", 0.1166, 0, 0.1797], ["Te", "4g", 0, 0.2551, 0], ["Te", "4i", 0.1174, 0, 0.4107], ["Te", "4i", 0.3044, 0, 0.2379]]}}, "values": {"formation_energy_eV_per_atom": -1.106, "energy_above_hull_meV_per_atom": 18, "cohesive_energy_eV_per_atom": 3.45, "band_gap_eV": 0.87, "gap_is_direct": true, "least_direct_gap_eV": 0.87, "density_g_per_cm3": 4.18, "volume_Å3_per_atom": 43.0, "magnetic_order": "none", "formation_energy_with_spin_orbit_eV_per_atom": -1.102, "band_gap_with_spin_orbit_eV": 0.84, "least_direct_gap_with_spin_orbit_eV": 0.84, "dimensions_of_bonding": 3, "is_polar": false, "nearest_neighbours_Å": {"Ti–Te": 2.54, "Rb–Te": 3.59, "Cs–Te": 3.83}, "neighbours": {"Cs": "9 Te at 3.83 to 4.67 Å, 2 Ti at 4.58 and 4.59 Å and 1 Rb at 4.65 Å", "Rb": "7 Te at 3.59 to 3.90 Å", "Ti": "4 Te (1 at 2.54, 1 at 2.55 and 2 at 2.67 Å) [TiTe₄ tetrahedron, angles 97 to 112°]", "Te1": "2 Ti at 2.67 Å (83° apart), 2 Rb at 3.87 Å and 4 Cs (2 at 4.25 and 2 at 4.67 Å)", "Te2": "1 Ti at 2.54 Å, 3 Rb (1 at 3.65 and 2 at 3.90 Å) and 2 Cs at 3.83 and 3.91 Å", "Te3": "1 Ti at 2.55 Å, 2 Rb at 3.59 and 3.64 Å and 3 Cs (1 at 3.83 and 2 at 3.94 Å)"}, "shortest_distances_of_other_pairs_Å": {"Ti–Ti": 3.55}, "lowest_mixture_of_other_formulas": [{"formula": "Cs2TiTe3", "space_group": "Cmcm", "share_of_atoms": 0.5, "formation_energy_eV_per_atom": -1.151, "structure_is_by_analogy": true}, {"formula": "Rb4TiTe4", "space_group": "P2_1/c", "share_of_atoms": 0.375, "formation_energy_eV_per_atom": -1.189, "structure_is_by_analogy": true}, {"formula": "TiTe2", "space_group": "P-3m1", "share_of_atoms": 0.125, "formation_energy_eV_per_atom": -0.83, "structure_is_from": "the Materials Project"}], "energy_above_that_mixture_meV_per_atom": 18}, "notes_on_the_results": {"notes": ["Through its 4 Te, Ti shares an edge with 1 Ti. That count leaves out Cs and Rb.", "No moments survive from a start with parallel spins.", "The band gap is direct, at Γ."], "on_the_method": {"known_error": "On compounds with a large volume per atom in our tests, it missed measured formation enthalpies by 0.06 eV per atom and volumes by 1.7% on average. Its competing phases and elements may have used any of our builds. Put on one zero, their energies agreed within 0.13 meV per atom in nine of ten, but about one magnetic run in fifty ended in another state."}}, "run_times": {"relaxation_and_ground_state": ["The learned potential PET-MAD, first guess at the structure, which DFT may not use (12 atoms): 9 s on 4 vCPUs (Intel Xeon).", "r²SCAN+rVV10 single point, 2 runs (12 atoms): 22 s (30 k-points) and 39 s (18 k-points, spin-polarised) on 4 vCPUs (Intel Xeon).", "r²SCAN+rVV10 single point (12 atoms, 96 k-points): 25 s on 16 vCPUs (Intel Xeon).", "r²SCAN+rVV10 relaxation, 2 runs (12 atoms): 24 s (100 k-points, 2 steps) and 30 s (36 k-points, 9 steps) on 16 vCPUs (Intel Xeon).", "r²SCAN+rVV10 single point with band energies, 2 runs (12 atoms, 48 k-points): 13 s (bands at 32 k-points) and 29 s (bands at 90 k-points) on 16 vCPUs (Intel Xeon).", "r²SCAN+rVV10+SOC single point with band energies (12 atoms, 30 k-points, bands at 11 k-points): 11 s on 16 vCPUs (AMD EPYC).", "Together these used 40 vCPU-minutes."]}}